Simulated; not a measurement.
{"formula": "La5Pb3", "space_group": "P6_3/mcm", "property": "electric field gradients and quadrupole couplings", "method": {"name": "r²SCAN", "program": "dft", "known_error": "In our tests on 74 crystals, none a known magnet or with a U, 83 quadrupole couplings lay typically 10% from the measured ones, but small ones can be far off, and in four salts with nearly degenerate d orbitals Fe's Mössbauer splittings were mostly 1.6 to 3 times too large."}, "notes": ["The gradients are for atoms at rest. Vzz is the tensor's principal value of largest size. A coupling is the size of eQVzz/h, for the isotope's tabulated quadrupole moment Q (Stone, IAEA, INDC(NDS)-0833, 2021). A site's number counts its element's sites in the structure's order.", "Spin–orbit coupling is left out, which can move the gradients at and beside Pb. In our tests it moved some heavy elements' by next to nothing, and Bi's in Bi₂Se₃ by over half.", "We haven't compared a gradient at Pb with measurement, so the known error doesn't cover it.", "The gradients are those of the magnetic state, whose order, uneven filling of the orbitals or slight distortion can give a site a gradient or an asymmetry that the structure's symmetry forbids. Where it makes a site's atoms differ, the largest is given. An NQR line leaves out the hyperfine field of that order, which would split it.", "The remaining notes are on the crystal's structure and ground state.", "r²SCAN can give a metal moments that are too large, or that the real one lacks, and can choose the wrong order."], "caution": "Some of these results are doubtful; see the notes after them.", "structure": {"cell": {"a": 9.717, "c": 6.962}, "sites": [["La", "4d", "1/3", "2/3", 0], ["La", "6g", 0.2611, 0, 0.25], ["Pb", "6g", 0.6175, 0, 0.25]], "relaxed_in": "r²SCAN", "starting_structure": "a calculated one from the Materials Project"}, "values": {"sites": {"La1": {"Vzz_1e21_V_per_m2": 8.01, "asymmetry": 0.0, "Vzz_axis": "along c (towards a neighbouring La)", "isotope": "139La", "quadrupole_coupling_size_MHz": 39.9, "highest_NQR_line_MHz": 8.55}, "La2": {"Vzz_1e21_V_per_m2": -9.7, "asymmetry": 0.54, "Vzz_axis": "at right angles to c (towards a neighbouring Pb)", "isotope": "139La", "quadrupole_coupling_size_MHz": 48.3, "highest_NQR_line_MHz": 10.0}, "Pb": {"Vzz_1e21_V_per_m2": 17.9, "asymmetry": 0.34}}}, "ground_state": {"method": "r²SCAN", "program": "dft", "energy_above_hull_meV_per_atom": 0, "magnetic_order": "ferromagnetic"}, "notes_on_the_results": {"notes": ["At Pb, a coarser mesh of k-points may change the gradient by up to a quarter, or by 0.04 × 10²¹ V/m² where it is small."]}, "run_times": {"this_property": ["r²SCAN single point with electric field gradients, 2 runs (16 atoms, spin-polarised): 42 s (175 k-points) and 84 s (441 k-points) on 16 vCPUs (AMD EPYC)."]}}